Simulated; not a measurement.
{"formula": "SiC", "space_group": "F-43m", "property": "point defect", "of": {"defect": "Sb on Si's site"}, "method": {"name": "DD-RSH-CAM supercell at one k-point, with the atoms relaxed from where r²SCAN left them after a search in PBEsol, and corrected for its size, with r²SCAN's changes of energy in a larger supercell of 144 atoms", "program": "VASP 6.6.1, with our DFT code for the band gap and the permittivities, and pydefect 0.10.1 for the correction", "known_error": "Seventeen donors' levels were 0.19 eV from measured ones on average, but the six deeper than 0.1 eV were 0.4 off and the worst 1.7; those tests had no larger supercell and no relaxation in the hybrid. This method failed a later check on impurities of many sorts, though it would have passed without the cases in Ge. It missed 6 of 24 measured levels, and we allowed at most a fifth. With each missed one put at a band edge, it was off by 19% of the gap on average, and a guess of mid-gap by 28%. That leaves out 82 more, which it hadn't settled or hadn't been run for. Of the 17 in hosts other than Ge it missed 3, and was off by 14%, against that guess's 25%."}, "notes": ["Charges from +1 to −1 were calculated, in a supercell of 72 atoms whose images lie 9.7 Å apart. There, at one mean-value k-point, away from Γ, VASP relaxed nine defect structures with PBEsol, and then, with r²SCAN, the best at each charge that the defect held. A relaxation stops, often at its first step in the second functional, once it is predicted to gain under 4 meV more in the first or 8 meV in the second, and that gain is counted. One that runs out of steps may have up to 50 meV left. The size correction (after Kumagai and Oba) uses a static permittivity of 9.8.", "Only the nearest neighbours are listed, so longer bonds may be left out.", "A shallow level's depth isn't the hybrid's own, since the model takes its mass and permittivity from the study in r²SCAN.", "The remaining notes are on the crystal's structure and ground state.", "The gap in r²SCAN is typically 20 to 30% too narrow, by our tests."], "caution": "Some of these results are doubtful; see the notes after them.", "values": {"host_band_gap_eV": 2.46, "stable_charges": [1, 0], "further_charges_may_be_stable": true, "transition_levels": [{"charges": "+1/0", "above_valence_band_eV": 2.41, "below_conduction_band_eV": 0.04, "kind": "shallow donor"}]}, "structure": {"cell": {"a": 4.356}, "sites": [["Si", "4a", 0, 0, 0], ["C", "4c", 0.25, 0.25, 0.25]], "relaxed_in": "r²SCAN", "starting_structure": "a measured one from the Crystallography Open Database"}, "ground_state": {"method": "r²SCAN", "program": "our DFT code", "energy_above_hull_meV_per_atom": 0, "magnetic_order": "none"}, "notes_on_the_results": {"notes": ["VASP then relaxed the perfect cell and two of the defect's structures in DD-RSH-CAM, on the same lattice. The perfect cell's atoms hardly moved. The valence-band top is the perfect cell's highest level, moved by r²SCAN's step from its k-point to the true top, and the gap of 2.5 eV is DD-RSH-CAM's by our DFT code. DD-RSH-CAM's share of exact exchange falls from 100% at short range to 15% at long range, which is the inverse of the crystal's electronic permittivity, and is half way between at 0.3 Å.", "With r²SCAN, VASP also relaxed the states that are stable or nearly so in a larger supercell, of 144 atoms whose images lie 12.7 Å apart, and corrected them likewise. That changed their energies by −0.02 eV at +1. DD-RSH-CAM wasn't run in that cell, and its energies at those charges are given the same changes.", "As the Fermi level rises through the gap, the defect's charge goes from +1 to 0. (+1/0) is shallow: no deeper state of its electron was found, and a hydrogen-like model with a calculated band mass of 0.29 free-electron masses binds it by roughly 0.042 eV. No negative state was found to be stable in the gap.", "Counting from the valence-band top, the study from r²SCAN's energies, in HSE06's gap of 2.2 eV, has (+1/0) shallow, about 0.042 eV from the conduction-band bottom by a hydrogen-like model.", "At a charge of +1, it has 4 C at 2.04 Å, where Si had 4 C at 1.89 Å.", "In DD-RSH-CAM some of the charge is in a band at a charge of 0, so that state is left out.", "The defect's own relaxation in DD-RSH-CAM gained 0.01 eV at +1.", "At a charge of −1 the extra electrons spread widely from each of the search's usual starting structures that settled in PBEsol, whose conduction band lies too low. So three distorted starting structures were relaxed again at a k-point where that band lies 0.87 eV higher. None gave a settled structure with those electrons localised in the gap. A DX centre isn't ruled out.", "These further numbers aren't settled. A state at a charge of 0 isn't counted, since some of the charge is in a band. If it is counted, then by DD-RSH-CAM's own states, at +1 and 0, (+1/0) lies 0.23 eV inside the conduction band. The energy of so spread an electron depends on the cell. At its one k-point, the perfect crystal's lowest empty level lies 0.79 eV above the conduction-band bottom, and the electron gains up to 0.31 eV by exchange with itself.", "The functionals r²SCAN, HSE06 and DD-RSH-CAM agree that this defect can turn positive (a donor level), and that it is stable at a charge of +1 and 0. A level counts here however deep it is, and needn't dope the crystal. Further charges may be stable in each. The one level that can be compared is (+1/0): r²SCAN, HSE06 and DD-RSH-CAM make it shallow by the same hydrogen-like model, and differ by under 1% of the gap. These results aren't independent: each hybrid starts from r²SCAN's structures and spins and tries no other charge, and r²SCAN takes HSE06's band edges.", "Across a series of dopants on Si's site in this crystal, r²SCAN, HSE06 and DD-RSH-CAM mostly agree on the trend of the levels that all three give as values. Among 16 dopants, 63 pairs of those levels have the same charges and lie at least 5% of the gap apart in some functional, and all three put 58 of these pairs in the same order. That leaves out any level that one of them doesn't settle, on which they may agree less. On whether a dopant can turn positive, negative, both or neither anywhere in the gap, they agree for 14 of the 20 whose stable charges all three give."]}, "run_times": {"this_property": ["Our DFT code, r²SCAN DFPT permittivity and Born charges with their ground state (2 atoms, 432 k-points, further k-points of its own for the field's response): 5 s on 4 vCPUs (Intel Xeon Platinum 8488C).", "Our DFT code, RPA@r²SCAN dielectric matrix at one q-point with its ground state (2 atoms, 16 k-points, 186 empty bands, 150 eV screening cutoff): 2 s on 4 vCPUs (Intel Xeon).", "Our DFT code, DD-RSH-CAM single point (2 atoms, 432 k-points): 3 s on 16 vCPUs (AMD EPYC).", "Our DFT code, DD-RSH-CAM's screened stand-in single point with band energies (2 atoms, 432 k-points, bands at 1 k-point): 5 s on 16 vCPUs (AMD EPYC).", "Our DFT code, r²SCAN single point (2 atoms, 432 k-points): 3 s on 4 vCPUs (AMD EPYC).", "Our DFT code, HSE06 single point with band energies (2 atoms, 432 k-points, bands at 1 k-point): 4 s on 16 vCPUs (AMD EPYC).", "Our DFT code, r²SCAN single point with band energies (2 atoms, 10×10×10 k-mesh, bands at 4 k-points): 3 s on 4 vCPUs (AMD EPYC).", "Our DFT code, r²SCAN DFPT Γ-point phonons, permittivity and Born charges with their ground state (2 atoms, 432 k-points, further k-points of its own for the field's response): 5 s on 4 vCPUs (AMD EPYC).", "pydefect, finite-size charge corrections, 10 runs: 2 to 3 s each on 4 vCPUs (AMD EPYC), summing to 23 s.", "Its runs, timed or not, include those on the perfect crystal, and the semilocal search for the defect's structures."]}}